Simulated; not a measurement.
{"formula": "Bi2CuSbO6", "space_group": "P2_1/c", "property": "effective masses", "method": {"name": "r²SCAN without spin–orbit coupling or phonons, as the bare bands' conductivity masses, averaged over each edge's carriers at 300 K", "program": "The DFT code and BoltzTraP2 26.3.1"}, "notes": ["A carrier's mass is the harmonic mean over directions.", "The distance to the next band is the least at one k-point, among the states within 0.1 eV of the edge.", "Spin–orbit coupling on its heavy atoms can change the masses markedly.", "Coordinates of k are in the reciprocal axes of the conventional cell.", "The remaining notes are on the crystal's structure and ground state.", "r²SCAN binds monovalent Cu in oxides too weakly against divalent Cu and the metal, by about 0.1 eV for each Cu atom in our test against measurement. So it makes Cu₂O unstable against CuO and Cu, though the real one is stable.", "r²SCAN puts Cu's and Ag's filled d levels too high, so such a compound's gap is typically 0.8 to 1.5 eV too narrow, and can close.", "With spin–orbit coupling a gap in r²SCAN is usually too narrow, so it needn't be nearer the real one than the gap without."], "caution": "Some of these results are doubtful; see the notes after them.", "values": {"electron_mass_mₑ": 0.9, "electron_masses_by_direction_mₑ": {"at 5° from [10−1]": 0.61, "along b": 1.1, "at 24° from [101]": 1.2}, "electron_density_of_states_mass_mₑ": 1.7, "effective_density_of_conduction_states_at_300_K_per_cm3": 5.4e+19, "conduction_bottom_at": "near k = (0.5, 0.43, 0)", "distance_to_the_next_conduction_band_eV": 0.0, "hole_mass_mₑ": 7.2, "hole_masses_by_direction_mₑ": {"at 19° from the normal to the bc plane": 6.0, "along b": 7.9, "at 19° from c": 7.9}, "hole_density_of_states_mass_mₑ": 11, "effective_density_of_valence_states_at_300_K_per_cm3": 8.9e+20, "valence_top_at": "near k = (0.18, 0, −0.22)", "distance_to_the_next_valence_band_eV": 0.0}, "structure": {"cell": {"a": 5.828, "b": 6.482, "c": 9.003, "beta": 126.53}, "sites": [["Bi", "4e", 0.257, 0.0576, 0.756], ["Cu", "2a", 0, 0, 0], ["Sb", "2d", 0.5, 0, 0.5], ["O", "4e", 0.1549, 0.1194, 0.4582], ["O", "4e", 0.3316, 0.7179, 0.4405], ["O", "4e", 0.362, 0.0478, 0.2347]], "relaxed_in": "r²SCAN", "starting_structure": "a calculated one from the Alexandria database"}, "ground_state": {"method": "r²SCAN", "program": "dft", "energy_above_hull_meV_per_atom": 99, "magnetic_order": "none"}, "notes_on_the_results": {"on_the_method": {"known_error": "We have no test on bands as narrow as its holes', whose masses depend strongly on the functional, and whose real carriers often hop as small polarons."}}, "run_times": {"this_property": ["r²SCAN single point with band energies, 6 runs (20 atoms, 36 k-points): from 9 s (bands at 65 k-points) to 30 s (bands at 320 k-points) on 16 vCPUs (AMD EPYC), summing to 1.8 min.", "r²SCAN single point with band energies (20 atoms, 36 k-points, bands at 1 k-point): 13 s on 4 vCPUs (AMD EPYC).", "BoltzTraP2, band interpolation and Boltzmann transport (20 atoms, 6 bands, 710 irreducible k-points): 32 s on 4 vCPUs (AMD EPYC).", "Together these used 32 vCPU-minutes."]}}